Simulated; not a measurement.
{"formula": "GdCd4O(BO3)3", "space_group": "Cm", "property": "refractive index and optical absorption", "method": {"name": "r²SCAN by independent particles, moved to HSE06's gap, without excitons, local fields, phonons or spin–orbit coupling", "program": "dft", "known_error": "We have no test on magnets, and in our tests on 54 other crystals with direct gaps over 1.2 eV, it missed the refractive index measured below the gap by 3% on average."}, "notes": ["In a magnet one shift for all transitions is crude, and those within an ion's own shell, which colour many such crystals, are missing. r²SCAN misplaces the f levels of Gd, so the transitions from or to them are unreliable.", "The onsets share the error of HSE06's gap. In our tests on 31 oxides and halides of Zn, Cd, Ga, In, Ge, Sn or Sb, HSE06's gap was nearly always narrower than the measured one, by 0.55 eV on average.", "The remaining notes are on the crystal's structure and ground state.", "The gap in r²SCAN is typically 20 to 30% too narrow, by our tests.", "r²SCAN can choose the wrong magnetic order, or give one to a crystal that really has none."], "structure": {"cell": {"a": 7.934, "b": 15.711, "c": 3.528, "beta": 100.12}, "sites": [["Gd", "2a", 0.0018, 0, -0.0058], ["Cd", "4b", 0.1435, 0.3874, 0.336], ["Cd", "4b", 0.2677, 0.1842, 0.6394], ["B", "2a", 0.3752, 0, 0.7082], ["B", "4b", 0.4579, 0.3036, 0.091], ["O", "2a", 0.2011, 0, 0.5849], ["O", "2a", 0.8224, 0, 0.4209], ["O", "4b", 0.0968, 0.1435, 0.0736], ["O", "4b", 0.298, 0.3255, 0.8963], ["O", "4b", 0.4614, 0.0764, 0.7691], ["O", "4b", 0.4797, 0.232, 0.3158]], "relaxed_in": "r²SCAN", "starting_structure": "a measured one from the Crystallography Open Database"}, "values": {"refractive_index_at_long_wavelengths": 1.85, "electronic_permittivity": 3.43, "refractive_index_at_589_nm": 1.88, "refractive_index_at_589_nm_by_polarisation": {"at 12° from c": 1.85, "along b": 1.88, "at 22° from a": 1.91}, "birefringence_at_long_wavelengths": 0.049, "birefringence_at_589_nm": 0.054, "abbe_number": 42, "onset_of_direct_absorption_at_1_per_μm_eV": 4.74, "onset_above_band_gap_eV": 1.03, "onset_of_direct_absorption_at_10_per_μm_eV": 5.7, "direct_absorption_at_589_nm_per_μm": 0, "efficiency_of_an_ideal_solar_cell_0.5_μm_thick_by_direct_absorption_percent": 0.0}, "ground_state": {"method": "r²SCAN", "program": "dft", "energy_above_hull_meV_per_atom": 6, "magnetic_order": "antiferromagnetic"}, "notes_on_the_results": {"notes": ["Every transition is moved up by 1.06 eV, which makes the least direct gap 3.78 eV, as in HSE06. The band gap in HSE06 is 3.71 eV, and without phonons nothing is absorbed between the two.", "The transition across r²SCAN's least direct gap is forbidden or nearly so: its Kane energy 2|p|²/m is under 0.01 eV. The first transition at that point whose mean Kane energy is 1 eV or more lies 1.22 eV higher.", "Direct absorption that is under 1 per μm, but can still matter in a thick piece, begins at the least direct gap of 3.78 eV.", "Some polarisation reaches 1 per μm at 4.51 eV, and at 5.20 eV all of them do, a spread of 0.69 eV. The first polarisation lies along b and the last at 9° from c, 90° apart.", "Up to 11 eV, the mean ε₂, smoothed, has a peak of 3.7 at 10.0 eV."]}, "run_times": {"this_property": ["HSE06 single point with band energies (36 atoms, 3×3×3 k-mesh, bands at 5 k-points, spin-polarised): 63 s on 32 vCPUs (AMD EPYC).", "r²SCAN single point with independent-particle optics, 2 runs (36 atoms, 96 k-points, spin-polarised): 61 s (1 k-point for the optics, 78 empty bands) and 74 min (122 empty bands) on 16 vCPUs (AMD EPYC).", "Together these used 21 vCPU-hours."]}}